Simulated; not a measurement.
{"material": "Ag(111) on MgWO₄(−111) (wolframite structure)", "family": "metal films on oxides and halides", "design": {"metal": "Ag(111)", "substrate": "MgWO4(-111)"}, "interface": "Ag(111) on MgWO₄(−111) (wolframite structure)", "metal_structure": "fcc", "model": "A clean film on a clean face, at 0 K. It is strained to a common cell with at least six of its atoms to a layer, and never to a smaller one or a multiple of that, even where the two lattices match, so it usually meets the face at many different sites. The work of adhesion is the work to part them, or twice the metal's surface energy if that is less. The contact angle follows from it by the Young–Dupré equation.", "method": "r²SCAN+rVV10 with PAW at 450 eV, in the DFT code. The learned potential PET-MAD searched for the face's reconstruction and the film's placing, and DFT relaxed the lowest that it found, with the ceramic's lower half held and the film's outer layers rigid. There is no dipole correction. Each material's crystal and surface energy, and an insulator's band edges, were calculated once beforehand, and aren't among this design's timed runs.", "check_against_measurements": {"summary": "The work of adhesion was compared with published wetting, mostly read at second hand (Harding 1970, Ogino 1973, Li 1992, Gladkikh 2015, and others). Nearly all is of liquid drops, whose works were divided by 0.78, the median ratio of the liquids' measured tensions to the calculated surface energies. On 46 pairs, changes were 0.73 J/m² off, against 0.84 for predicting none, but changes of substrate alone were no better than predicting none, and Fe, Co and Ni on silica came out about 1 J/m² too low. So the least change is supported only for a change of metal. A single contact angle, fitted to all pairs, does better, at 0.60. Pairs that reacted in the laboratory were left out, though some are allowed here, such as Ti on MgO. The angle was not scored, and the height and the barrier are unchecked. Three pairs that were found later, on Y₂O₃ and BaTiO₃, were missed by 0.4 to 0.6 J/m², and leave those figures nearly as they are. Only 16 of the listed crystals were compared, so the rest are unchecked, as are films of Sb, Bi and compounds.", "properties": {"work of adhesion": {"bar": "missed, with an error in a change of 0.73 J/m² where at most 0.45 was allowed, and 73% of signs right where 80% were needed", "least_change_taken_as_resolved": "0.8 J/m²"}}, "failed": {"a work of adhesion's change between two substrates": "an error in a change of 0.68 J/m², against a bar of 0.45 and 0.60 for predicting no change"}}, "warnings": ["A barrier below about 1 eV may be no barrier at all, since r²SCAN's Fermi level stops near its own conduction edge, which lies up to 0.8 eV below HSE06's.", "There is no Hubbard U, and no spin unless the metal is a magnet, so electrons that pass to the oxide's cations are poorly described."], "work_of_adhesion_J_per_m2": 0.55, "work_to_part_J_per_m2": 0.55, "work_to_part_before_sides_relax_J_per_m2": 0.69, "work_to_part_by_PET_MAD_J_per_m2": 0.22, "given_back_as_sides_relax_J_per_m2": {"film": 0.01, "ceramic": 0.12}, "contact_angle_degrees": 124, "metal_surface_energy_J_per_m2": 1.24, "ceramic_surface_energy_mean_of_both_faces_J_per_m2": 1.1, "first_layer_above_highest_ceramic_atom_angstrom": 2.13, "first_layer_to_nearest_ceramic_atom": {"Ag–O": {"least_angstrom": 2.27, "mean_angstrom": 2.78, "film_atoms": 18, "film_atoms_near_the_least": 7, "near_means_within_angstrom": 0.35}, "Ag–Mg": {"least_angstrom": 3.16, "mean_angstrom": 3.76, "film_atoms": 18, "film_atoms_near_the_least": 5, "near_means_within_angstrom": 0.35}, "Ag–W": {"least_angstrom": 3.14, "mean_angstrom": 3.74, "film_atoms": 18, "film_atoms_near_the_least": 5, "near_means_within_angstrom": 0.35}}, "in_the_top_angstrom_of_a_cell_of_the_bare_face": "5 O and 1 Mg", "area_angstrom2": 133.7, "film_principal_strains": [0.0647, -0.03], "angle_as_laid_between_film_shortest_in_plane_bond_and_face_shortest_repeat_degrees": 21.6, "k_mesh": [4, 2, 1], "electron_barrier_with_HSE06_edges_eV": 0.79, "ceramic_HSE06_gap_on_its_mesh_eV": 4.88, "barrier_range_over_the_middle_atoms_eV": 1.15, "barrier_definition": "The bulk's HSE06 conduction edge, lined up on the electrostatic potential at the slab's middle atoms, less the slab's r²SCAN+rVV10 Fermi level. The range is the span of those atoms' line-ups. That span is between single sites of a thin, relaxed slab, and isn't the mean's error. In 173 test designs the innermost atoms alone moved the mean by at most about 0.25 eV.", "bulk_HSE06_and_r2SCAN_edges_seconds_on_16_CPUs": 31, "crystals": ["MgWO₄ is indexed in P2/c, with a = 4.668 Å, b = 5.663 Å, c = 4.911 Å, β = 90.5°, as DFT relaxed it. It started from the Crystallography Open Database's entry 9013903, which PET-MAD relaxed first."], "structure_relaxed_by_PET_MAD": {"cell_angstrom": [[-3.546, 6.604, 0.0], [-16.698, -6.604, 0.0], [0.0, 0.0, 28.469]], "elements": ["O", "O", "O", "O", "O", "O", "O", "O", "O", "Mg", "Mg", "Mg", "W", "W", "W", "O", "O", "O", "O", "O", "O", "W", "W", "W", "Mg", "Mg", "Mg", "O", "O", "O", "O", "O", "O", "O", "O", "O", "O", "O", "O", "O", "O", "O", "O", "O", "O", "Mg", "Mg", "Mg", "W", "W", "W", "O", "O", "O", "O", "O", "O", "W", "W", "W", "Mg", "Mg", "Mg", "O", "O", "O", "O", "O", "O", "O", "O", "O", "O", "O", "O", "O", "O", "O", "O", "O", "O", "Mg", "Mg", "Mg", "W", "W", "W", "O", "O", "O", "O", "O", "O", "W", "W", "W", "Mg", "Mg", "Mg", "O", "O", "O", "O", "O", "O", "O", "O", "O", "Ag", "Ag", "Ag", "Ag", "Ag", "Ag", "Ag", "Ag", "Ag", "Ag", "Ag", "Ag", "Ag", "Ag", "Ag", "Ag", "Ag", "Ag", "Ag", "Ag", "Ag", "Ag", "Ag", "Ag", "Ag", "Ag", "Ag", "Ag", "Ag", "Ag", "Ag", "Ag", "Ag", "Ag", "Ag", "Ag", "Ag", "Ag", "Ag", "Ag", "Ag", "Ag", "Ag", "Ag", "Ag", "Ag", "Ag", "Ag", "Ag", "Ag", "Ag", "Ag", "Ag", "Ag", "Ag", "Ag", "Ag", "Ag", "Ag", "Ag", "Ag", "Ag", "Ag", "Ag", "Ag", "Ag", "Ag", "Ag", "Ag", "Ag", "Ag", "Ag"], "positions_angstrom": [[-4.333, 5.964, 5.558], [-14.283, -0.64, 5.558], [-7.535, -0.64, 5.558], [-4.978, -0.761, 5.5], [-18.474, -0.761, 5.5], [-11.726, -0.761, 5.5], [-9.316, 1.388, 5.835], [-2.568, 1.388, 5.835], [-16.064, 1.388, 5.835], [-11.248, 1.281, 6.33], [-4.5, 1.281, 6.33], [-14.45, -5.323, 6.33], [-6.016, -1.809, 6.505], [-2.814, 4.795, 6.505], [-12.764, -1.809, 6.505], [-6.49, 1.796, 6.384], [-16.44, -4.808, 6.384], [-13.238, 1.796, 6.384], [-10.918, 3.505, 6.311], [-4.17, 3.505, 6.311], [-14.12, -3.099, 6.311], [-7.949, 0.702, 6.677], [-1.201, 0.702, 6.677], [-14.696, 0.702, 6.677], [-6.141, 3.83, 6.902], [-16.091, -2.774, 6.902], [-9.344, -2.774, 6.902], [-8.216, 3.82, 7.237], [-18.166, -2.784, 7.237], [-11.418, -2.784, 7.237], [-2.468, -0.82, 7.54], [-15.963, -0.82, 7.54], [-9.216, -0.82, 7.54], [-6.461, -0.695, 7.842], [-3.259, 5.909, 7.842], [-13.209, -0.695, 7.842], [-10.97, 1.098, 8.379], [-4.222, 1.098, 8.379], [-14.172, -5.506, 8.379], [-8.28, 1.204, 8.526], [-1.533, 1.204, 8.526], [-15.028, 1.204, 8.526], [-5.964, 3.157, 8.833], [-15.914, -3.447, 8.833], [-9.166, -3.447, 8.833], [-7.978, 3.1, 9.286], [-17.928, -3.504, 9.286], [-11.18, -3.504, 9.286], [-2.831, -0.259, 9.321], [-16.327, -0.259, 9.321], [-9.579, -0.259, 9.321], [-9.992, 3.527, 9.45], [-3.245, 3.527, 9.45], [-13.194, -3.077, 9.45], [-4.191, -1.393, 9.581], [-17.686, -1.393, 9.581], [-10.939, -1.393, 9.581], [-11.348, 2.375, 9.708], [-4.6, 2.376, 9.71], [-14.549, -4.228, 9.707], [-6.208, -0.96, 9.813], [-19.701, -0.956, 9.815], [-12.952, -0.955, 9.811], [-5.035, 5.584, 10.256], [-14.983, -1.024, 10.248], [-8.239, -1.022, 10.257], [-12.684, 0.927, 10.541], [-5.937, 0.922, 10.552], [-15.879, -5.681, 10.55], [-9.994, 1.033, 10.676], [-3.248, 1.035, 10.676], [-16.738, 1.035, 10.674], [-7.729, 2.848, 11.23], [-17.676, -3.756, 11.233], [-10.935, -3.75, 11.229], [-11.746, 2.945, 11.514], [-5.002, 2.948, 11.516], [-14.942, -3.657, 11.513], [-5.997, -1.676, 11.865], [-2.796, 4.912, 11.881], [-12.74, -1.678, 11.868], [-4.87, 4.887, 12.152], [-14.814, -1.715, 12.14], [-8.062, -1.724, 12.151], [-6.253, 1.437, 12.36], [-16.189, -5.164, 12.362], [-12.999, 1.437, 12.357], [-6.842, 5.226, 12.708], [-16.785, -1.377, 12.69], [-10.033, -1.376, 12.724], [-7.706, 0.347, 12.683], [-0.952, 0.357, 12.673], [-14.46, 0.352, 12.664], [-8.206, 3.94, 12.57], [-18.14, -2.662, 12.575], [-11.395, -2.655, 12.571], [-9.708, 0.817, 12.691], [-2.954, 0.827, 12.694], [-16.446, 0.829, 12.688], [-11.646, 0.722, 13.217], [-4.891, 0.748, 13.234], [-14.83, -5.866, 13.224], [-9.27, 2.805, 13.512], [-2.477, 2.795, 13.544], [-12.439, -3.779, 13.544], [-6.673, 2.786, 13.536], [-16.58, -3.805, 13.537], [-9.849, -3.818, 13.533], [-6.33, 5.867, 15.929], [-7.749, 10.691, 15.939], [-5.698, 8.807, 15.932], [-9.118, 4.794, 15.949], [-10.5, 9.572, 15.946], [-8.451, 7.658, 15.955], [-11.904, 3.696, 15.929], [-13.323, 8.475, 15.934], [-11.258, 6.582, 15.922], [-14.697, 2.561, 15.94], [-16.127, 7.314, 15.968], [-14.003, 5.531, 15.915], [-17.493, 1.44, 15.974], [-18.9, 6.232, 15.929], [-16.779, 4.438, 15.924], [-20.299, 0.337, 15.973], [-21.683, 5.178, 15.958], [-19.566, 3.333, 15.905], [-6.722, 7.546, 18.268], [-4.627, 5.698, 18.304], [-6.054, 10.468, 18.28], [-9.518, 6.438, 18.287], [-7.404, 4.595, 18.274], [-8.833, 9.367, 18.263], [-12.297, 5.34, 18.282], [-10.192, 3.499, 18.279], [-11.611, 8.285, 18.253], [-15.071, 4.239, 18.263], [-12.972, 2.401, 18.26], [-14.391, 7.191, 18.266], [-17.864, 3.14, 18.256], [-15.75, 1.306, 18.271], [-17.185, 6.068, 18.288], [-20.642, 2.05, 18.246], [-18.543, 0.204, 18.304], [-19.969, 4.966, 18.275], [-7.12, 9.194, 20.616], [-5.011, 7.36, 20.616], [-2.901, 5.526, 20.616], [-9.903, 8.094, 20.616], [-7.794, 6.259, 20.616], [-5.684, 4.425, 20.616], [-12.686, 6.993, 20.616], [-10.576, 5.159, 20.616], [-8.467, 3.324, 20.616], [-15.469, 5.892, 20.616], [-13.359, 4.058, 20.616], [-11.25, 2.224, 20.616], [-18.252, 4.792, 20.616], [-16.142, 2.957, 20.616], [-14.033, 1.123, 20.616], [-21.035, 3.691, 20.616], [-18.925, 1.857, 20.616], [-16.816, 0.022, 20.616], [-6.163, 6.015, 22.969], [-7.599, 10.784, 22.969], [-5.489, 8.95, 22.969], [-8.946, 4.914, 22.969], [-10.382, 9.684, 22.969], [-8.272, 7.849, 22.969], [-11.728, 3.813, 22.969], [-13.165, 8.583, 22.969], [-11.055, 6.748, 22.969], [-14.512, 2.713, 22.969], [-15.948, 7.482, 22.969], [-13.838, 5.648, 22.969], [-17.294, 1.612, 22.969], [-18.731, 6.382, 22.969], [-16.621, 4.547, 22.969], [-20.077, 0.511, 22.969], [-21.514, 5.281, 22.969], [-19.404, 3.446, 22.969]]}, "structure_relaxed_by_DFT": {"cell_angstrom": [[-3.546, 6.604, 0.0], [-16.698, -6.604, 0.0], [0.0, 0.0, 28.469]], "elements": ["O", "O", "O", "O", "O", "O", "O", "O", "O", "Mg", "Mg", "Mg", "W", "W", "W", "O", "O", "O", "O", "O", "O", "W", "W", "W", "Mg", "Mg", "Mg", "O", "O", "O", "O", "O", "O", "O", "O", "O", "O", "O", "O", "O", "O", "O", "O", "O", "O", "Mg", "Mg", "Mg", "W", "W", "W", "O", "O", "O", "O", "O", "O", "W", "W", "W", "Mg", "Mg", "Mg", "O", "O", "O", "O", "O", "O", "O", "O", "O", "O", "O", "O", "O", "O", "O", "O", "O", "O", "Mg", "Mg", "Mg", "W", "W", "W", "O", "O", "O", "O", "O", "O", "W", "W", "W", "Mg", "Mg", "Mg", "O", "O", "O", "O", "O", "O", "O", "O", "O", "Ag", "Ag", "Ag", "Ag", "Ag", "Ag", "Ag", "Ag", "Ag", "Ag", "Ag", "Ag", "Ag", "Ag", "Ag", "Ag", "Ag", "Ag", "Ag", "Ag", "Ag", "Ag", "Ag", "Ag", "Ag", "Ag", "Ag", "Ag", "Ag", "Ag", "Ag", "Ag", "Ag", "Ag", "Ag", "Ag", "Ag", "Ag", "Ag", "Ag", "Ag", "Ag", "Ag", "Ag", "Ag", "Ag", "Ag", "Ag", "Ag", "Ag", "Ag", "Ag", "Ag", "Ag", "Ag", "Ag", "Ag", "Ag", "Ag", "Ag", "Ag", "Ag", "Ag", "Ag", "Ag", "Ag", "Ag", "Ag", "Ag", "Ag", "Ag", "Ag"], "positions_angstrom": [[-4.333, 5.964, 5.558], [-14.283, -0.64, 5.558], [-7.535, -0.64, 5.558], [-4.978, -0.761, 5.5], [-18.474, -0.761, 5.5], [-11.726, -0.761, 5.5], [-9.316, 1.388, 5.835], [-2.568, 1.388, 5.835], [-16.064, 1.388, 5.835], [-11.248, 1.281, 6.33], [-4.5, 1.281, 6.33], [-14.45, -5.323, 6.33], [-6.016, -1.809, 6.505], [-2.814, 4.795, 6.505], [-12.764, -1.809, 6.505], [-6.49, 1.796, 6.384], [-16.44, -4.808, 6.384], [-13.238, 1.796, 6.384], [-10.918, 3.505, 6.311], [-4.17, 3.505, 6.311], [-14.12, -3.099, 6.311], [-7.949, 0.702, 6.677], [-1.201, 0.702, 6.677], [-14.696, 0.702, 6.677], [-6.141, 3.83, 6.902], [-16.091, -2.774, 6.902], [-9.344, -2.774, 6.902], [-8.216, 3.82, 7.237], [-18.166, -2.784, 7.237], [-11.418, -2.784, 7.237], [-2.468, -0.82, 7.54], [-15.963, -0.82, 7.54], [-9.216, -0.82, 7.54], [-6.461, -0.695, 7.842], [-3.259, 5.909, 7.842], [-13.209, -0.695, 7.842], [-10.97, 1.098, 8.379], [-4.222, 1.098, 8.379], [-14.172, -5.506, 8.379], [-8.28, 1.204, 8.526], [-1.533, 1.204, 8.526], [-15.028, 1.204, 8.526], [-5.964, 3.157, 8.833], [-15.914, -3.447, 8.833], [-9.166, -3.447, 8.833], [-7.978, 3.1, 9.286], [-17.928, -3.504, 9.286], [-11.18, -3.504, 9.286], [-2.831, -0.259, 9.321], [-16.327, -0.259, 9.321], [-9.579, -0.259, 9.321], [-9.992, 3.527, 9.45], [-3.245, 3.527, 9.45], [-13.194, -3.077, 9.45], [-4.191, -1.393, 9.581], [-17.686, -1.393, 9.581], [-10.939, -1.393, 9.581], [-11.354, 2.38, 9.717], [-4.605, 2.382, 9.718], [-14.557, -4.224, 9.718], [-6.205, -0.974, 9.849], [-19.701, -0.969, 9.851], [-12.955, -0.97, 9.842], [-5.039, 5.579, 10.239], [-14.985, -1.026, 10.233], [-8.245, -1.027, 10.245], [-12.69, 0.929, 10.497], [-5.945, 0.923, 10.498], [-15.886, -5.674, 10.498], [-9.992, 1.035, 10.651], [-3.242, 1.038, 10.648], [-16.73, 1.039, 10.648], [-7.695, 2.871, 11.243], [-17.629, -3.724, 11.249], [-10.902, -3.718, 11.234], [-11.749, 2.947, 11.491], [-4.996, 2.947, 11.485], [-14.933, -3.654, 11.489], [-6.032, -1.673, 11.865], [-2.836, 4.93, 11.869], [-12.771, -1.674, 11.86], [-4.901, 4.881, 12.176], [-14.847, -1.723, 12.166], [-8.087, -1.725, 12.186], [-6.32, 1.45, 12.3], [-16.262, -5.144, 12.306], [-13.058, 1.452, 12.306], [-6.864, 5.26, 12.651], [-16.804, -1.343, 12.62], [-10.056, -1.35, 12.679], [-7.741, 0.346, 12.646], [-0.987, 0.356, 12.627], [-14.491, 0.361, 12.617], [-8.248, 3.96, 12.611], [-18.194, -2.63, 12.61], [-11.439, -2.644, 12.596], [-9.762, 0.791, 12.667], [-3.012, 0.799, 12.664], [-16.508, 0.791, 12.665], [-11.715, 0.736, 13.189], [-4.955, 0.772, 13.187], [-14.9, -5.835, 13.184], [-9.344, 2.693, 13.38], [-2.579, 2.7, 13.389], [-12.52, -3.871, 13.418], [-6.684, 2.803, 13.488], [-16.624, -3.804, 13.509], [-9.878, -3.81, 13.515], [-6.287, 5.756, 15.624], [-7.687, 10.589, 15.622], [-5.638, 8.688, 15.663], [-9.046, 4.721, 15.588], [-10.479, 9.483, 15.748], [-8.404, 7.583, 15.675], [-11.825, 3.619, 15.632], [-13.275, 8.374, 15.669], [-11.218, 6.474, 15.63], [-14.654, 2.45, 15.696], [-16.055, 7.216, 15.667], [-13.963, 5.402, 15.572], [-17.453, 1.352, 15.702], [-18.843, 6.16, 15.647], [-16.716, 4.362, 15.589], [-20.252, 0.209, 15.654], [-21.64, 5.059, 15.559], [-19.471, 3.296, 15.675], [-6.688, 7.465, 17.942], [-4.601, 5.612, 17.96], [-6.0, 10.41, 17.938], [-9.493, 6.366, 17.951], [-7.384, 4.536, 17.963], [-8.777, 9.305, 17.942], [-12.278, 5.258, 17.943], [-10.147, 3.449, 17.941], [-11.588, 8.194, 17.95], [-15.035, 4.175, 17.933], [-12.923, 2.33, 17.931], [-14.355, 7.11, 17.933], [-17.822, 3.087, 17.935], [-15.725, 1.23, 17.957], [-17.153, 6.0, 17.951], [-20.602, 1.964, 17.918], [-18.521, 0.118, 17.956], [-19.957, 4.905, 17.948], [-7.11, 9.152, 20.251], [-5.001, 7.317, 20.251], [-2.891, 5.483, 20.251], [-9.893, 8.051, 20.251], [-7.784, 6.216, 20.251], [-5.674, 4.382, 20.251], [-12.676, 6.95, 20.251], [-10.567, 5.116, 20.251], [-8.457, 3.281, 20.251], [-15.459, 5.85, 20.251], [-13.35, 4.015, 20.251], [-11.24, 2.181, 20.251], [-18.242, 4.749, 20.251], [-16.133, 2.914, 20.251], [-14.023, 1.08, 20.251], [-21.025, 3.648, 20.251], [-18.916, 1.814, 20.251], [-16.806, -0.021, 20.251], [-6.153, 5.972, 22.604], [-7.589, 10.741, 22.604], [-5.48, 8.907, 22.604], [-8.936, 4.871, 22.604], [-10.372, 9.641, 22.604], [-8.262, 7.806, 22.604], [-11.719, 3.77, 22.604], [-13.155, 8.54, 22.604], [-11.045, 6.706, 22.604], [-14.502, 2.67, 22.604], [-15.938, 7.439, 22.604], [-13.828, 5.605, 22.604], [-17.285, 1.569, 22.604], [-18.721, 6.339, 22.604], [-16.611, 4.504, 22.604], [-20.068, 0.468, 22.604], [-21.504, 5.238, 22.604], [-19.394, 3.404, 22.604]]}, "run_times": ["search of a film's placings with PET-MAD (180 atoms): 193 s on 16 vCPUs (AMD EPYC).", "r²SCAN+rVV10 relaxation of a slab, 5 runs (72 to 180 atoms): 147 to 1,351 s each on 16 vCPUs (AMD EPYC, Intel Xeon).", "r²SCAN+rVV10 levels of a slab (180 atoms): 283 s on 16 vCPUs (AMD EPYC)."]}